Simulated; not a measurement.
{"title": "On fluorinated monoclinic HfO₂(-111), with 18.3 F per nm², Al(CH₃)₃ hands one CH₃ to one Hf atom that has 1 already, and leaves with one of the surface's halogen atoms", "sort": "barrier of a ligand exchange", "process": "A model of a step in thermal atomic layer etching. Materials and reagents are varied systematically, so this pair needn't be a known or workable etch.", "equation": "F* + Al(CH₃)₃ → CH₃* + AlF(CH₃)₂", "notation": "A star marks what is bound to the surface. Each gas is the one written molecule, though some would condense or form dimers, as those of Al and Ga do strongly.", "surface": "fluorinated monoclinic HfO₂(-111), with 18.3 F per nm². The reacting atom is one of the top Hf atoms, chosen for its bonds to F. Before any exchange it has 5 F and 3 O as neighbours, of which 1 F is terminal. Only paths that hand the ligand to that atom were searched. It already carries 1 CH₃ in place of as many of the surface's F, in the lowest form that a search with the potential and DFT's relaxations found.", "series": [{"series": "On fluorides and fluorinated surfaces, Al(CH₃)₃ hands one CH₃ to a metal atom that has 1 already, and leaves with one of the surface's halogen atoms", "what_changes": "the surface", "here": "fluorinated monoclinic HfO₂(-111), with 18.3 F per nm²"}, {"series": "On fluorinated monoclinic HfO₂(-111), with 18.3 F per nm², Al(CH₃)₃ hands one CH₃ after another to one Hf atom", "what_changes": "the number that the atom has already", "here": 1}], "method": {"slab": "The slab was cut from the bulk crystal, with 3 trilayers, of which the lowest is held. Some of the top layer's O were each exchanged for two F, at places that were sought with the learned potential PET-MAD and ranked in r²SCAN+rVV10. That layer is an oxyfluoride, with about a quarter of the F below the surface. Its back has the same ending, which is held too. For this record DFT relaxed all but the 48 held atoms of the slab's 135 (Hf₃₆CH₃O₄₈F₄₇), in a periodic cell of 11.87 by 12.09 Å at 114° (1.31 nm²) that is 27.5 Å high.", "dft": "Plane-wave PAW DFT, with a cutoff of 570 eV (around which the plane waves fade out), the Γ point alone, Gaussian smearing of 0.02 eV and a dipole correction. Each gas is one molecule in a box, at the same cutoff. Structures were converged on r²SCAN+rVV10's own forces, to 0.03 eV/Å unless a doubt says otherwise, by our optimiser, in which a learned potential only chooses the next point. Each energy is then a single point with a search for lower electronic states, magnetic ones included. The values in HSE06-D3(BJ), rev-vdW-DF2, RPBE and ωB97M-V are such single points on r²SCAN+rVV10's structures, and not those methods' own minima or saddles. RPBE has no dispersion term, so can put a state that dispersion binds, as it does a large adsorbed molecule, far too high.", "search": "Paths were searched with the potential PET-MAD (PET-MAD-S 1.6, learned from r²SCAN without spin), with D3(BJ) added. From 48 choices of reacting atoms it relaxed 268 poses with the bonds half made, tried to climb from 51 of them to saddles, and drove the bonds from 20 other starts, and found 28 paths, repeats included. The choices were of these sorts: Al goes to a terminal F that isn't bonded to that Hf atom; Al goes to a bridging F of the same Hf atom; Al goes to a bridging F that isn't bonded to that Hf atom. 3 of the lowest paths were then tried in DFT. The record gives one that runs downhill from the gas if there is one, and otherwise the lowest, preferring those without side reactions. Each saddle has a negative curvature in DFT, and was followed down on both sides. A lower path, or another reaction altogether, may exist. Any barrier between the gas and the path's start wasn't searched for in DFT. Where a path's products lie above its saddle, it was ranked mostly by their energy in the potential. The potential also searched for deeper bound states, from about 30 starts in which the ligand had already passed. By the potential, none was deep enough for its rise to the products to exceed the path's largest.", "zero_point_terms": "They are harmonic, from the vibrations of 16 atoms at and around the reacting bonds, with all the others held.", "warnings": "The optimiser's points go through the program's interface for dynamics, which can warn of a trajectory's energy whenever the search jumps to an unrelated structure. A real change of electronic state at a given structure shows against its single point, and is then listed as a doubt."}, "known_errors": ["This sort missed our check against the temperatures at which chlorosilanes begin to exchange Cl for F on fluoride powders, which tests only an order. Over 14 cases, the path's highest point over the free reagent in r²SCAN+rVV10 put 16 of 22 like pairs (73%) in the measured order, where the mark was 75% and chance gives 50%. No other reagent or sort of surface was tested. Si(CH₃)₄, which doesn't react, lay above SiCl₄ on 5 of the 5 fluorides that have both values, where the mark was 5 of 6. No single step's measured barrier was found.", "A search with twice the effort and another seed led DFT to a highest saddle or a product over 0.1 eV lower in 8 of 28 repeated cases (by up to 1.19 eV), and to another sort of outcome in 3. On bare oxides alone, it found a lower one in 4 of 7. A finer k-mesh changed 14 cases' energies by 0.003 eV on average (0.4% of their mean size), and by at most 0.01.", "Molecules and crystals passed our check of the changes between like cases, against measured or tabulated enthalpies, which include the vibrations that these energies lack. r²SCAN+rVV10's mean errors, with their shares of the enthalpies' mean size, were 0.17 eV (5%) for 19 sublimations of halides, 0.10 eV (9%) for 13 gaseous dimers and adducts, 0.31 eV (33%) for 9 gas reactions that each exchange two to four F for Cl (half of it from InF₃ alone) and 0.33 eV (35%) for 4 reactions that form gaseous acetylacetonates. In the first two groups its values mostly lie above the enthalpies. On r²SCAN+rVV10's structures the four shares were 4, 8, 50 and 52% in HSE06-D3(BJ); 11, 10, 39 and 46% in rev-vdW-DF2; 43, 42, 41 and 53% in RPBE; 4, 5, 35 and 24% in ωB97M-V.", "Energies are electronic ones, extrapolated to no smearing, with no zero-point, thermal or entropy terms and no spin–orbit coupling. They hold for this slab and coverage, and the slab's size wasn't varied for this case."], "doubts": ["Some of these results are doubtful; see the notes after them."], "reacting_bonds": {"site_and_mechanism": "Al goes to a terminal F that isn't bonded to that Hf atom", "bonds_to_form": ["C141–Hf112", "Al136–F127"], "bonds_to_break": ["Al136–C141"], "bonds_free_to_break_or_stay": ["F127–Hf107"]}, "outcome": "One saddle was found on the path. The step's largest rise is from the path's end to the products apart.", "values": [{"quantity": "barrier", "definition": "The energy of the saddle less that of the adsorbed complex. The path itself starts 0.07 eV above the latter, and no barrier between those two was calculated.", "eV": {"r²SCAN+rVV10": 0.83, "HSE06-D3(BJ)": 0.81, "rev-vdW-DF2": 0.72, "RPBE": 0.72, "ωB97M-V": 0.9}, "agreement": "The slab's 4 methods with dispersion span 0.18 eV, or 22% of r²SCAN+rVV10's value.", "zero_point_term_to_add_eV": {"r²SCAN+rVV10": 0.04}}, {"quantity": "saddle's energy from the gas", "definition": "The energy of the saddle less that of the reactants apart. It's negative where the saddle lies below the gas's level.", "eV": {"r²SCAN+rVV10": 0.01, "HSE06-D3(BJ)": -0.1, "rev-vdW-DF2": 0.08, "RPBE": 0.78, "ωB97M-V": 0.08}, "agreement": "The slab's 4 methods with dispersion disagree on the sign, and span 0.18 eV.", "zero_point_term_to_add_eV": {"r²SCAN+rVV10": 0.08}}, {"quantity": "reverse barrier", "definition": "The energy of the saddle less that of the path's end.", "eV": {"r²SCAN+rVV10": 1.47, "HSE06-D3(BJ)": 1.62, "rev-vdW-DF2": 1.52, "RPBE": 2.09, "ωB97M-V": 1.52}, "agreement": "The slab's 4 methods with dispersion span 0.15 eV, or 10% of r²SCAN+rVV10's value.", "zero_point_term_to_add_eV": {"r²SCAN+rVV10": 0.0}}, {"quantity": "largest rise", "definition": "Each method's own largest rise from one state to a later one, between the reactants and the products, among the states that it calculated. In r²SCAN+rVV10 it's from the path's end to the products apart.", "eV": {"r²SCAN+rVV10": 2.61, "HSE06-D3(BJ)": 2.47, "rev-vdW-DF2": 2.15, "RPBE": 0.84, "ωB97M-V": 2.65}, "agreement": "The slab's 4 methods with dispersion span 0.50 eV, or 19% of r²SCAN+rVV10's value.", "zero_point_term_to_add_eV": {"r²SCAN+rVV10": -0.08}}, {"quantity": "adsorption energy", "definition": "The energy of the adsorbed complex less that of the reactants apart. It's negative where the gas binds. That state is a chemically bound adduct, with Al136–F130 formed. Only places near the reacting sites were searched.", "eV": {"r²SCAN+rVV10": -0.83, "HSE06-D3(BJ)": -0.91, "rev-vdW-DF2": -0.64, "RPBE": 0.06, "ωB97M-V": -0.82}, "agreement": "The slab's 4 methods with dispersion agree on the sign, and span 0.27 eV, or 33% of r²SCAN+rVV10's value. RPBE, without dispersion, has the opposite sign to r²SCAN+rVV10.", "zero_point_term_to_add_eV": {"r²SCAN+rVV10": 0.04}}, {"quantity": "reaction energy", "definition": "The energy of the products apart less that of the reactants apart. It's negative where the step releases energy. The surface after was relaxed from this path's end, and may not be in its lowest form.", "eV": {"r²SCAN+rVV10": 1.14, "HSE06-D3(BJ)": 0.75, "rev-vdW-DF2": 0.7, "RPBE": -0.46, "ωB97M-V": 1.21}, "agreement": "The slab's 4 methods with dispersion agree on the sign, and span 0.51 eV, or 45% of r²SCAN+rVV10's value. RPBE, without dispersion, has the opposite sign to r²SCAN+rVV10.", "zero_point_term_to_add_eV": {"r²SCAN+rVV10": 0.0}}, {"quantity": "reaction energy before anything leaves", "definition": "The energy of the path's end less that of the reactants apart.", "eV": {"r²SCAN+rVV10": -1.47, "HSE06-D3(BJ)": -1.73, "rev-vdW-DF2": -1.44, "RPBE": -1.3, "ωB97M-V": -1.44}, "agreement": "The slab's 4 methods with dispersion agree on the sign, and span 0.29 eV, or 20% of r²SCAN+rVV10's value. RPBE, without dispersion, has the same sign as r²SCAN+rVV10.", "zero_point_term_to_add_eV": {"r²SCAN+rVV10": 0.08}}, {"quantity": "desorption energy of what leaves", "definition": "The energy of the products apart less that of the path's end. It includes the surface's relaxation afterwards, and no barrier to it was searched for.", "eV": {"r²SCAN+rVV10": 2.61, "HSE06-D3(BJ)": 2.47, "rev-vdW-DF2": 2.15, "RPBE": 0.84, "ωB97M-V": 2.65}, "agreement": "The slab's 4 methods with dispersion agree on the sign, and span 0.50 eV, or 19% of r²SCAN+rVV10's value. RPBE, without dispersion, has the same sign as r²SCAN+rVV10.", "zero_point_term_to_add_eV": {"r²SCAN+rVV10": -0.08}}, {"quantity": "reaction energy once the surface has settled", "definition": "The same equation's energy, with the surface after in the lowest form that a separate search found for the ligand on that atom. It was relaxed by DFT, at a cutoff of 570 eV throughout, and no path to it was calculated. This record's doubts don't cover that form. r²SCAN+rVV10 chose that product, and in RPBE the path's own is lower.", "eV": {"r²SCAN+rVV10": 0.66, "rev-vdW-DF2": 0.58, "RPBE": 0.78, "HSE06-D3(BJ)": 0.5, "ωB97M-V": 0.66}, "agreement": "The slab's 4 methods with dispersion agree on the sign, and span 0.16 eV, or 24% of r²SCAN+rVV10's value. RPBE, without dispersion, has the same sign as r²SCAN+rVV10."}], "rate_constants": {"about": "log₁₀ of rates in s⁻¹ over one saddle at one site, by harmonic transition-state theory. Each takes its method's energies, and r²SCAN+rVV10's quantum vibrations of the atoms that the zero-point terms cover, with those under 50 cm⁻¹ raised to that. The spread is that of the methods with dispersion. It isn't the whole error, since tunnelling, other paths, anharmonic motion and the other atoms' entropy are left out. None is given where a barrier is too low for the theory, or from a molecule that the method binds by under 3kT. They haven't been checked against measurements, and aren't rates of growth or etching.", "tables": [{"of": "From the gas over the saddle. It's for a free site and an ideal gas at 1 Torr, and holds while adsorbed molecules mostly desorb again. None is given where they would mostly fill the site. The products lie above this saddle, so the whole step can be far slower.", "rates": [{"celsius": 150, "log10_per_second": {"r²SCAN+rVV10": -2.3, "HSE06-D3(BJ)": -1.0, "rev-vdW-DF2": -3.2, "RPBE": -11.6, "ωB97M-V": -3.2}, "spread_in_decades": 2.2}, {"celsius": 250, "log10_per_second": {"r²SCAN+rVV10": -2.1, "HSE06-D3(BJ)": -1.0, "rev-vdW-DF2": -2.8, "RPBE": -9.6, "ωB97M-V": -2.8}, "spread_in_decades": 1.8}, {"celsius": 350, "log10_per_second": {"r²SCAN+rVV10": -1.9, "HSE06-D3(BJ)": -1.0, "rev-vdW-DF2": -2.5, "RPBE": -8.2, "ωB97M-V": -2.5}, "spread_in_decades": 1.5}]}, {"of": "From the adsorbed complex over the saddle. The molecule can desorb instead, so this doesn't rank gases by how readily they react. The products lie above this saddle, so the whole step can be far slower.", "rates": [{"celsius": 150, "log10_per_second": {"r²SCAN+rVV10": 1.1, "HSE06-D3(BJ)": 1.3, "rev-vdW-DF2": 2.3, "RPBE": null, "ωB97M-V": 0.3}, "spread_in_decades": 2.0}, {"celsius": 250, "log10_per_second": {"r²SCAN+rVV10": 3.0, "HSE06-D3(BJ)": 3.2, "rev-vdW-DF2": 4.1, "RPBE": null, "ωB97M-V": 2.4}, "spread_in_decades": 1.7}, {"celsius": 350, "log10_per_second": {"r²SCAN+rVV10": 4.3, "HSE06-D3(BJ)": 4.5, "rev-vdW-DF2": 5.2, "RPBE": null, "ωB97M-V": 3.8}, "spread_in_decades": 1.4}]}, {"of": "Backwards from the path's end over the saddle. The molecule can desorb instead, so this doesn't rank gases by how readily they react.", "rates": [{"celsius": 150, "log10_per_second": {"r²SCAN+rVV10": -4.6, "HSE06-D3(BJ)": -6.4, "rev-vdW-DF2": -5.2, "RPBE": -11.9, "ωB97M-V": -5.2}, "spread_in_decades": 1.8}, {"celsius": 250, "log10_per_second": {"r²SCAN+rVV10": -1.2, "HSE06-D3(BJ)": -2.7, "rev-vdW-DF2": -1.7, "RPBE": -7.1, "ωB97M-V": -1.7}, "spread_in_decades": 1.5}, {"celsius": 350, "log10_per_second": {"r²SCAN+rVV10": 1.1, "HSE06-D3(BJ)": -0.1, "rev-vdW-DF2": 0.7, "RPBE": -3.9, "ωB97M-V": 0.7}, "spread_in_decades": 1.2}]}]}, "notes": ["The bond Al136–F127 is already made at the path's start, so the reagent is chemically bound there, and any barrier to that bond's forming is unknown."], "states": {"about": "All of these are r²SCAN+rVV10's, unless a key names another method. An atom's number is its place in the cell, and a bonded neighbour is any atom within about 1.3 times the sum of the covalent radii, which at a saddle can be a mere contact. Energies count from the surface before the step, with any arriving gas far away. An imaginary wavenumber is from DFT's curvature along a direction that the optimiser's model gave, so its size is a lower limit. Stiff vibrations are the harmonic ones above 1300 cm⁻¹, of the atoms around the reacting bonds alone. A slab's gap and edges are those of the whole thin slab at its k-points, surface states and underside included, so they aren't the material's own. Where a molecule has no bound empty level, its LUMO is a state of its box. The dipole is the whole cell's, and is positive where its positive end is on top.", "in_order": [{"state": "the surface before the step", "is": "a minimum", "lengths_Å": {"F127–Hf107": 1.89}, "bonded_neighbours_Å": {"Hf107": "F127 1.89, F122 2.04, F100 2.18, F95 2.28, F124 2.38, O109 2.14, O91 2.21, O79 2.42, O89 2.53", "Hf112": "O109 2.01, O89 2.18, O86 2.22, F102 2.18, F119 2.21, F122 2.33, F116 2.37, C132 2.19", "F127": "Hf107 1.89"}, "bader_charges_e": {"Hf107": 2.82, "Hf112": 2.67, "F127": -0.68}, "gap_eV": {"r²SCAN+rVV10": 3.07, "HSE06-D3(BJ)": 4.01}, "band_edges_from_the_vacuum_eV": {"r²SCAN+rVV10": {"highest_filled": -7.37, "lowest_empty": -4.31}, "HSE06-D3(BJ)": {"highest_filled": -8.01, "lowest_empty": -3.99}}, "dipole_e_Å": 0.15}, {"state": "the arriving gas", "is": "a molecule of AlC₃H₉", "lengths_Å": {"Al136–C141": 1.95}, "bonded_neighbours_Å": {"Al136": "C137 1.95, C141 1.95, C145 1.95", "C141": "H143 1.09, H142 1.09, H144 1.10, Al136 1.95"}, "bader_charges_e": {"Al136": 2.35, "C141": -0.75}, "homo_lumo_gap_eV": {"r²SCAN+rVV10": 5.76, "HSE06-D3(BJ)": 6.42}}, {"state": "the adsorbed complex", "is": "a minimum off the path, the lowest that was found with the gas whole, which may lie at another site", "energy_eV": -0.83, "lengths_Å": {"Al136–C141": 1.97, "Al136–F130": 2.0, "Al136–Hf113": 3.71}, "bonded_neighbours_Å": {"Hf113": "F130 1.96, F120 2.18, F101 2.19, F123 2.27, F117 2.39, O110 2.02, O90 2.12, O87 2.13", "F130": "Hf113 1.96, Al136 2.00", "Al136": "C137 1.96, C141 1.97, C145 1.98, F130 2.00", "C141": "H142 1.09, H144 1.10, H143 1.10, Al136 1.97"}, "bader_charges_e": {"Hf113": 2.85, "F130": -0.78, "Al136": 2.41, "C141": -0.7, "sum over the atoms from the gas": 0.05}, "gap_eV": {"r²SCAN+rVV10": 1.4, "HSE06-D3(BJ)": 2.31}, "dipole_e_Å": -0.29, "other_bonds_since_the_reactants": "F130–Al136 formed, and Hf106–F125 parted"}, {"state": "the path's start", "is": "a minimum", "energy_eV": -0.76, "lengths_Å": {"C141–Hf112": 4.36, "Al136–F127": 2.02, "Al136–C141": 1.98, "F127–Hf107": 1.98}, "other_bonds_since_the_reactants": "Hf107–F124 parted"}, {"state": "the saddle", "is": "a saddle", "energy_eV": 0.01, "lengths_Å": {"C141–Hf112": 2.59, "Al136–F127": 1.92, "Al136–C141": 2.1, "F127–Hf107": 2.06}, "angles_deg": {"Al136–C141–Hf112": 131, "C141–Al136–F127": 90, "Hf107–F127–Al136": 148}, "imaginary_wavenumber_per_cm": 266, "bonded_neighbours_Å": {"Hf107": "O109 2.04, O91 2.14, O89 2.16, O79 2.18, F127 2.06, F122 2.16, F95 2.21, F100 2.23", "Hf112": "F119 2.07, F122 2.22, F102 2.32, F116 2.32, O109 2.14, C132 2.18, C141 2.59, H144 2.30", "F127": "Al136 1.92, Hf107 2.06", "Al136": "F127 1.92, C137 1.94, C145 1.95, C141 2.10", "C141": "H143 1.08, H142 1.08, H144 1.08, Al136 2.10, Hf112 2.59"}, "bader_charges_e": {"Hf107": 2.81, "Hf112": 2.62, "F127": -0.83, "Al136": 2.4, "C141": -0.75}, "gap_eV": {"r²SCAN+rVV10": 2.35, "HSE06-D3(BJ)": 3.27}, "dipole_e_Å": 0.22, "other_bonds_since_the_reactants": "Hf112–H144 formed, and O86–Hf112, O89–Hf112, Hf106–F125 and Hf107–F124 parted"}, {"state": "the path's end", "is": "a minimum", "energy_eV": -1.47, "lengths_Å": {"C141–Hf112": 2.17, "Al136–F127": 1.85, "Al136–C141": 3.51, "F127–Hf107": 2.16}, "bonded_neighbours_Å": {"Hf107": "O109 2.00, O89 2.08, O91 2.17, O79 2.19, F127 2.16, F95 2.20, F122 2.21, F100 2.26", "Hf112": "F122 2.08, F119 2.17, F125 2.30, O109 2.15, C132 2.17, C141 2.17", "F127": "Al136 1.85, Hf107 2.16", "Al136": "F131 1.84, F127 1.85, C137 1.94, C145 1.95", "C141": "H143 1.09, H144 1.09, H142 1.10, Hf112 2.17"}, "bader_charges_e": {"Hf107": 2.81, "Hf112": 2.55, "F127": -0.86, "Al136": 2.46, "C141": -0.52}, "gap_eV": {"r²SCAN+rVV10": 2.94, "HSE06-D3(BJ)": 3.92}, "dipole_e_Å": 0.51, "other_bonds_since_the_reactants": "Hf112–F125 and F131–Al136 formed, and O86–Hf112, O89–Hf112, F102–Hf112, Hf106–F125, Hf107–F124 and Hf112–F116 parted"}, {"state": "the surface after the step", "is": "a minimum", "lengths_Å": {"C141–Hf112": 2.16}, "stiff_vibrations_per_cm": [1406, 1408, 2986, 3063, 3089], "bonded_neighbours_Å": {"Hf107": "O89 2.01, O109 2.01, O79 2.12, O91 2.15, F122 2.13, F100 2.16, F95 2.20", "Hf112": "O109 2.11, F122 2.15, F119 2.20, F125 2.25, C141 2.16, C132 2.16", "C141": "H143 1.09, H144 1.10, H142 1.10, Hf112 2.16"}, "bader_charges_e": {"Hf107": 2.78, "Hf112": 2.54, "C141": -0.52}, "gap_eV": {"r²SCAN+rVV10": 3.35, "HSE06-D3(BJ)": 4.31}, "band_edges_from_the_vacuum_eV": {"r²SCAN+rVV10": {"highest_filled": -7.41, "lowest_empty": -4.06}, "HSE06-D3(BJ)": {"highest_filled": -8.06, "lowest_empty": -3.75}}, "dipole_e_Å": 0.4, "other_bonds_since_the_reactants": "Hf112–F125 formed, and O86–Hf112, O89–Hf112, F102–Hf112, Hf106–F125, Hf107–F124 and Hf112–F116 parted"}, {"state": "the leaving gas", "is": "a molecule of AlC₂H₆F", "lengths_Å": {"Al136–F127": 1.66}, "bonded_neighbours_Å": {"F127": "Al136 1.66", "Al136": "F127 1.66, C145 1.94, C137 1.94"}, "bader_charges_e": {"F127": -0.89, "Al136": 2.41}, "homo_lumo_gap_eV": {"r²SCAN+rVV10": 6.15, "HSE06-D3(BJ)": 6.69}}]}, "structures": {"about": "Positions in Å of the reacting groups and the atoms that hold them, with the vacuum along +z. The minima and saddles are r²SCAN+rVV10's. The slab is periodic in its plane, so two bonded atoms may be printed a cell apart.", "the path's start": "Hf107 7.62 1.92 14.57; Hf112 10.45 3.33 15.10; F127 7.29 0.89 16.23; F131 4.53 0.21 16.82; Al136 7.70 0.48 18.17; C137 7.21 2.21 18.96; H138 7.46 2.23 20.02; H139 7.72 3.06 18.50; H140 6.13 2.39 18.88; C141 9.62 0.08 17.88; H142 10.10 0.18 18.87; H143 9.81 -0.97 17.62; H144 10.24 0.73 17.25; C145 6.73 -1.15 18.65; H146 7.03 -1.42 19.67; H147 5.65 -1.06 18.65; H148 7.00 -2.02 18.03", "the saddle": "Hf107 7.66 2.01 14.50; Hf112 10.40 3.37 15.79; F127 7.34 1.08 16.31; F131 4.51 0.13 16.87; Al136 7.85 0.87 18.15; C137 6.63 2.02 19.13; H138 6.86 2.03 20.20; H139 6.66 3.06 18.79; H140 5.60 1.68 19.02; C141 9.67 1.86 17.76; H142 10.24 2.12 18.64; H143 10.09 1.09 17.14; H144 8.97 2.62 17.44; C145 8.00 -1.05 18.41; H146 8.09 -1.25 19.48; H147 7.09 -1.57 18.09; H148 8.85 -1.54 17.93", "the path's end": "Hf107 7.68 1.99 14.50; Hf112 10.21 2.21 16.79; F127 7.25 0.90 16.32; F131 4.74 0.27 16.89; Al136 6.30 0.50 17.85; C137 6.14 2.06 18.98; H138 6.56 1.87 19.97; H139 6.63 2.94 18.57; H140 5.09 2.35 19.13; C141 9.62 1.32 18.68; H142 10.55 1.07 19.20; H143 9.05 0.39 18.61; H144 9.07 2.03 19.31; C145 6.87 -1.25 18.47; H146 7.20 -1.20 19.51; H147 6.05 -1.98 18.43; H148 7.69 -1.69 17.90"}, "notes_on_the_results": {"doubts": ["By the surface after the step, Hf112 has lost 4 further bonds and risen 1.8 Å. So this path also pulls that atom from its site, and says little about the step at a more open one.", "This path leaves the surface 0.48 eV above its lowest form, so its reaction energy, and any rise to its products, overstate what the exchange has to cost."]}, "run_times": ["search for low forms with the learned potential PET-MAD and D3(BJ), 2 runs (135 to 138 atoms): 1,176 to 4,047 s each on 16 vCPUs (AMD EPYC, Intel Xeon).", "r²SCAN+rVV10 relaxation, with the learned potential PET-MAD choosing the steps, 14 runs (132 to 148 atoms): 49 to 433 s each on 16 vCPUs (AMD EPYC, Intel Xeon).", "r²SCAN+rVV10 single point, with a search for lower electronic states, 17 runs (132 to 148 atoms): 133 to 600 s each on 16 vCPUs (AMD EPYC, AMD EPYC 9755, Intel Xeon, Intel Xeon 6975P-C, Intel Xeon Platinum 8124M).", "search for a molecule's low forms with the learned potential OrbMol-v2, 2 runs (10 to 13 atoms): 18 s each on 8 vCPUs (AMD EPYC).", "search for the step's paths with the learned potential PET-MAD and D3(BJ) (148 atoms): 8,816 s on 16 vCPUs (Intel Xeon).", "r²SCAN+rVV10 relaxation of a molecule in the DFT code, with the learned potential PET-MAD choosing the steps, 3 runs (10 to 13 atoms): 21 to 46 s each on 8 vCPUs (AMD EPYC, Intel Xeon).", "r²SCAN+rVV10 single point of a molecule in the DFT code, with a search for lower electronic states, 5 runs (10 to 13 atoms): 26 to 50 s each on 8 vCPUs (AMD EPYC, AMD EPYC 9755).", "r²SCAN+rVV10 search for saddles and their ends in the DFT code, with the learned potential PET-MAD choosing the steps (148 atoms): 2,046 s on 16 vCPUs (AMD EPYC).", "rev-vdW-DF2 single point of a molecule in the DFT code, with a search for lower electronic states, 4 runs (10 to 13 atoms): 18 to 33 s each on 8 vCPUs (AMD EPYC).", "RPBE single point of a molecule in the DFT code, with a search for lower electronic states, 4 runs (10 to 13 atoms): 11 to 19 s each on 8 vCPUs (AMD EPYC).", "HSE06-D3(BJ) single point of a molecule in the DFT code, with a search for lower electronic states, 4 runs (10 to 13 atoms): 27 to 46 s each on 8 vCPUs (AMD EPYC, Intel Xeon).", "ωB97M-V single point of a molecule in the DFT code, with a search for lower electronic states, 2 runs (10 to 13 atoms): 68 to 118 s each on 8 vCPUs (AMD EPYC).", "rev-vdW-DF2 single point, with a search for lower electronic states, 4 runs (132 to 138 atoms): 73 to 244 s each on 16 vCPUs (AMD EPYC, Intel Xeon).", "RPBE single point, with a search for lower electronic states, 4 runs (132 to 138 atoms): 55 to 123 s each on 16 vCPUs (AMD EPYC, Intel Xeon).", "HSE06-D3(BJ) single point, with a search for lower electronic states (135 atoms): 571 s on 16 vCPUs (AMD EPYC).", "ωB97M-V single point, with a search for lower electronic states (135 atoms): 2,791 s on 16 vCPUs (AMD EPYC).", "rev-vdW-DF2 single points on 4 structures in the DFT code, with a search for lower electronic states (148 atoms): 372 s on 16 vCPUs (AMD EPYC).", "RPBE single points on 4 structures in the DFT code, with a search for lower electronic states (148 atoms): 357 s on 16 vCPUs (AMD EPYC).", "HSE06-D3(BJ) single points on 4 structures in the DFT code, with a search for lower electronic states (148 atoms): 104 s on one H100.", "ωB97M-V single points on 4 structures in the DFT code, with a search for lower electronic states (148 atoms): 250 s on one H100.", "r²SCAN+rVV10 force constants by finite differences in the DFT code, 5 runs (135 to 148 atoms): 504 to 1,413 s each on 16 vCPUs (AMD EPYC, Intel Xeon).", "r²SCAN+rVV10 force constants by finite differences in the DFT code, 2 runs (10 to 13 atoms): 230 to 507 s each on 8 vCPUs (AMD EPYC).", "search for bound states with the learned potential PET-MAD and D3(BJ) (148 atoms): 529 s on 16 vCPUs (AMD EPYC).", "HSE06-D3(BJ) single point, with a search for lower electronic states, 3 runs (132 to 138 atoms): 23 to 25 s each on one H200.", "ωB97M-V single point, with a search for lower electronic states, 3 runs (132 to 138 atoms): 54 to 64 s each on one H200.", "r²SCAN+rVV10 relaxation of a molecule in the DFT code, with the learned potential OrbMol-v2 choosing the steps, 2 runs (10 to 13 atoms): 20 to 28 s each on 16 vCPUs (AMD EPYC).", "a run of the DFT code that needed more memory, 2 runs (10 to 13 atoms): 31 to 49 s each on 8 vCPUs (AMD EPYC).", "ωB97M-V single point of a molecule in the DFT code, with a search for lower electronic states, 2 runs (10 to 13 atoms): 19 s each on one H200."]}